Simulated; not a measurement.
{"formula": "SrCa2RhO5", "space_group": "Immm", "property": "dielectric response", "method": {"name": "r²SCAN finite displacements for the vibrations and the Born charges, by forces and Berry phases, and PBEsol+U (U = 3.5 eV on Rh) perturbation theory for the electronic permittivity, at 0 K, in its magnetic order and averaged over that order's domains", "program": "dft", "known_error": "In our tests on magnetic insulators, nearly all with a U, PBEsol's electronic permittivity on its own structures was typically 17% above the measured one (17 crystals, whose mean errors ran from 5 to 40%), and in CrN, where it stood in as it does here, both permittivities were about 35% above those of one measured film, but no tested crystal had a moment on a 4d or 5d metal."}, "notes": ["The remaining notes are on the crystal's structure and ground state.", "r²SCAN can choose the wrong magnetic order, or give one to a crystal that really has none."], "caution": "Some of these results are doubtful; see the notes after them.", "structure": {"cell": {"a": 3.717, "b": 5.712, "c": 11.269}, "sites": [["Sr", "2a", 0, 0, 0], ["Ca", "4j", 0.5, 0, 0.2865], ["Rh", "2c", 0.5, 0.5, 0], ["O", "2d", 0.5, 0, 0.5], ["O", "8l", 0, 0.2428, 0.3678]], "relaxed_in": "r²SCAN", "starting_structure": "a calculated one from the Alexandria database"}, "values": {"static_permittivity": null, "electronic_permittivity": null, "ionic_permittivity": null, "refractive_index": null, "principal_refractive_indices": null, "birefringence": null, "reflectance_below_the_gap": null, "electronic_polarisability_Å3_per_formula_unit": null, "static_permittivity_tensor": null, "electronic_permittivity_tensor": null, "born_charges_e": null, "infrared_active_frequencies_cm-1": null, "permittivity_that_each_adds": null, "other_optical_frequencies_cm-1": null, "highest_polar_longitudinal_frequency_cm-1": null}, "ground_state": {"method": "r²SCAN", "program": "dft", "energy_above_hull_meV_per_atom": 39, "magnetic_order": "antiferromagnetic"}, "notes_on_the_results": {"notes": ["Perturbation theory here doesn't take r²SCAN with spin, so the electronic permittivity is PBEsol+U's, on the same structure. HSE06 gave no electronic permittivity. The electrons, or their response, did not reach self-consistency. So PBEsol stood in for HSE06, with a U of 3.5 eV on Rh. In our tests PBEsol+U's value was 8 to 34% above HSE06's in seven magnets, and 81% in one with a narrow gap, so it doesn't compare well with another crystal's in HSE06.", "The numbers that follow are only as calculated, and are too unsure to count as results. In PBEsol+U the least direct gap is only 0.26 eV, under our limit of 0.3 eV, below which the response to a field may not be converged.", "Electronic permittivity ε∞, with the ions held: 97.52 along a, 5.76 along b and 6.94 along c, with a mean of 36.74. Well below the gap and above the vibrations, the mean gives a refractive index of 6.061, and the birefringence is 7.476.", "Born charges in e, as means over directions: Sr +2.58 (principal values +1.77, +2.80 and +3.16), Ca +2.50 (principal values +2.18, +2.19 and +3.13), Rh +4.01 (principal values +3.01, +3.33 and +5.70), O1 −2.69 (principal values −5.70, −1.36 and −1.03), O2 −2.22 (principal values −3.38, −1.79 and −1.50).", "Static permittivity, with the ions free and the cell held: 142 along a, 18.2 along b and 15.2 along c, with a mean of 58.4. Of the 21.7 that the ions add to the mean permittivity, 12.1 comes from the vibration at 41 cm⁻¹ (kinetic energy 75% Sr) and 2.23 from that at 119 cm⁻¹ (69% Sr and 19% O). The polar vibrations' mean frequency, weighted by what each adds and taken over inverse squares, is 53 cm⁻¹.", "Optical vibrations at Γ, without the longitudinal shift, run from 41 to 826 cm⁻¹, and number 24. The lowest optical vibration's kinetic energy is 75% Sr, and the highest one's 86% O and 14% Rh. With the field that a long polar wave brings, the highest frequency in any direction is 832 cm⁻¹.", "A comparison in PBEsol, with a U of 3.5 eV on Rh, on the crystal relaxed again, gave no result. In PBEsol+U the least direct gap is only 0.25 eV, under our limit of 0.3 eV, below which the response to a field may not be converged. That relaxation, and any run in PBEsol with phonons or Berry phases, count in this record's times, but not in its values.", "The remaining notes are on the crystal's structure and ground state.", "In its magnetic order, a distortion shifts atoms by up to 0.03 Å, which is averaged out in the structure that is given.", "Without a U, the gap in r²SCAN of a compound with moments on an open d shell can be several times too narrow.", "The ground state leaves out spin–orbit coupling, which is strong on Rh, and can change or remove the moments, and with them the order and any gap."]}, "run_times": {"this_property": ["r²SCAN finite-difference Γ-point phonons with their ground state (36 atoms, 108 k-points, spin-polarised): 64 min on 16 vCPUs (Intel Xeon).", "r²SCAN single point with Berry-phase polarisation, 31 runs (36 atoms, 108 k-points, spin-polarised): 70 s to 5.1 min each on 16 vCPUs (Intel Xeon), summing to 96 min.", "HSE06 single point (36 atoms, 24 k-points, spin-polarised): 2.8 min on 16 vCPUs (Intel Xeon).", "HSE06 DFPT permittivity and Born charges with their ground state, stopped by an error, 2 runs (36 atoms, 24 k-points, spin-polarised): 37 to 41 min each on 32 vCPUs (Intel Xeon).", "PBEsol+U single point, 6 runs (36 atoms, 24 k-points, spin-polarised): 27 to 63 s each on 4 vCPUs (AMD EPYC), summing to 4.5 min.", "PBEsol+U single point, 3 runs (36 atoms, spin-polarised): from 27 s to 43 s (both of those: 108 k-points) on 16 vCPUs, summing to 1.7 min.", "PBEsol+U search for the lowest filling of the orbitals (36 atoms, 9 k-points, spin-polarised, light settings): 4.6 min on 4 vCPUs (AMD EPYC).", "PBEsol+U single point with band energies, 6 runs (36 atoms, 108 k-points, spin-polarised): from 40 s (bands at 32 k-points) to 89 s (bands at 79 k-points) on 16 vCPUs, summing to 5.4 min.", "PBEsol+U DFPT permittivity and Born charges with their ground state (36 atoms, 108 k-points, 600-point k-mesh for the field's response in a reduced basis, spin-polarised): 20 min on 32 vCPUs (Intel Xeon).", "PBEsol+U relaxation (36 atoms, 42 k-points, spin-polarised, 7 steps): 36 s on 16 vCPUs (AMD EPYC).", "Together these used 98 vCPU-hours."]}}